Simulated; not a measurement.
{"formula": "HfC", "space_group": "Fm-3m", "property": "relaxed structure and ground state", "method": {"name": "revPBE", "program": "dft", "in_general": "The crystal is relaxed with density functional theory in a plane-wave PAW code, using revPBE, a GGA functional, with spin. DFT starts from a learned potential's guess (PET-MAD or PET-OMat) where that lies near the starting structure, and from the starting structure too where the guess goes far. A few collinear magnetic orders are tried wherever a moment survives, and the relaxation keeps the starting symmetry unless such an order lowers it. All this is at 0 K, for perfectly ordered crystals, without zero-point energy, spin–orbit coupling, a Hubbard U or long-range dispersion forces."}, "values": {"volume_Å3_per_atom": 12.74, "density_g_per_cm3": 12.42, "formation_energy_eV_per_atom": -0.885, "band_gap_eV": 0.0, "magnetic_order": "none"}, "structure": {"cell": {"a": 4.671}, "sites": [["Hf", "4a", 0, 0, 0], ["C", "4b", 0.5, 0.5, 0.5]], "relaxed_in": "revPBE", "starting_structure": "a calculated one from the Materials Project", "before_relaxation": {"space_group": "Fm-3m", "cell": {"a": 4.634}, "sites": [["Hf", "4a", 0, 0, 0], ["C", "4b", 0.5, 0.5, 0.5]]}}, "notes_on_the_results": {"notes": ["Relaxed HfC: space group Fm-3m, 2 atoms in the primitive cell, 12.74 Å³ per atom, 12.42 g/cm³", "Neighbours: Hf has 6 C at 2.34 Å and 12 Hf at 3.30 Å [HfC₆ octahedron]. C has 6 Hf at 2.34 Å.", "Formation energy: −0.885 eV per atom, from hcp Hf (space group P6_3/mmc) and graphite (space group P6_3/mmc).", "Magnetism: no moments. No lower state came from starting with parallel spins.", "Band gap (revPBE): none, so it is a metal. Its electrons could fill whole bands, but these overlap the next by at least 1.44 eV. The density of states at the Fermi level, averaged over about 0.1 eV, is 0.13 per eV per atom."]}, "run_times": {"this_calculation": ["revPBE single point, 4 runs (2 atoms): from 1 s (7×7×7 k-mesh, spin-polarised) to 2 s (13×13×13 k-mesh, spin-polarised, light settings) on 4 vCPUs (AMD EPYC), summing to 6 s.", "revPBE relaxation, 2 runs (2 atoms): 3 s (15×15×15 k-mesh, 5 steps) and 6 s (20×20×20 k-mesh, 4 steps) on 4 vCPUs (AMD EPYC).", "revPBE single point with band energies (2 atoms, 12×12×12 k-mesh, bands at 256 k-points): 3 s on 4 vCPUs (AMD EPYC).", "Together these used 72 vCPU-seconds."]}}